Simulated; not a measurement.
{"formula": "Sc6Ni16Ge7", "space_group": "Fm-3m", "property": "Bader charges", "method": {"name": "r²SCAN, with Bader's analysis of the density", "program": "our DFT code", "known_error": "In our tests on over 100 crystals, our DFT code's and VASP's mean charges of an element differed by 0.01 e in the median, and by about 0.3 e at most, in perchlorates, where our DFT code's match a calculation with all the electrons."}, "notes": ["Sites are numbered by element in the order of the structure's list, and are given only where an element's atoms differ by 0.05 e or more.", "A Bader charge is not an oxidation state: in a salt it's usually smaller, and in an alloy it also counts how the atoms share the space.", "Our own script averages the atoms' charges, and gives any maximum of the density on a bond between two like atoms of a non-metal or metalloid to those atoms.", "Electrons between the atoms, as in an electride, count as an atom's unless the density has a maximum there."], "caution": "The crystal's structure or ground state is in some doubt; see the notes after the results.", "values": {"mean_charges_e": {"Sc": 1.54, "Ni": -0.46, "Ge": -0.27}, "charges_of_unlike_sites_e": {"Ni1": -0.34, "Ni2": -0.57, "Ge1": -0.13, "Ge2": -0.3}, "mean_basin_volumes_Å3": {"Sc": 11.3, "Ni": 13.4, "Ge": 14.7}}, "structure": {"cell": {"a": 11.553}, "sites": [["Sc", "24e", 0.2869, 0, 0], ["Ni", "32f", 0.12, 0.12, 0.12], ["Ni", "32f", 0.3306, 0.3306, 0.3306], ["Ge", "4a", 0, 0, 0], ["Ge", "24d", 0, 0.25, 0.25]], "relaxed_in": "r²SCAN", "starting_structure": "a calculated one from the Materials Project"}, "ground_state": {"method": "r²SCAN", "program": "our DFT code", "energy_above_hull_meV_per_atom": 0, "magnetic_order": "ferromagnetic", "kind_of_order_is_decided_in_this_method": false}, "notes_on_the_results": {"notes": ["The remaining notes are on the crystal's structure and ground state.", "The magnetic order is undecided, since the lowest states are too close to rank with confidence. DFT often gives a metal weak moments that the real one lacks, so this one's may not be real."]}, "run_times": {"this_property": ["Our DFT code, r²SCAN single point with Bader charges (29 atoms, 6×6×6 k-mesh, spin-polarised): 2.4 min on 16 vCPUs (AMD EPYC)."]}}